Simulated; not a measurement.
{"formula": "Mg6Sn3Bi", "space_group": "Cmc2_1", "property": "Bader charges", "method": {"name": "r²SCAN, with Bader's analysis of the density", "program": "our DFT code", "known_error": "In our tests on over 100 crystals, our DFT code's and VASP's mean charges of an element differed by 0.01 e in the median, and by about 0.3 e at most, in perchlorates, where our DFT code's match a calculation with all the electrons."}, "notes": ["Sites are numbered by element in the order of the structure's list, and are given only where an element's atoms differ by 0.05 e or more.", "A Bader charge is not an oxidation state: in a salt it's usually smaller, and in an alloy it also counts how the atoms share the space.", "Our own script averages the atoms' charges, and gives any maximum of the density on a bond between two like atoms of a non-metal or metalloid to those atoms.", "Electrons between the atoms, as in an electride, count as an atom's unless the density has a maximum there.", "The values leave out spin–orbit coupling.", "The remaining notes are on the crystal's structure and ground state.", "r²SCAN puts grey tin, the reference for Sn, about 0.1 eV per atom too far below white tin, the metal (against the real difference in Mehl et al., arXiv:2010.07168). So a metal's formation energy can be about 0.1 eV too high for each Sn atom, as our fit to measured intermetallics also finds, with a wide scatter. That changes its energy above the hull only where elemental Sn is a competing phase."], "structure": {"cell": {"a": 9.504, "b": 15.385, "c": 7.329}, "sites": [["Mg", "4a", 0, 0.0417, 0], ["Mg", "4a", 0, 0.261, 0.1689], ["Mg", "8b", 0.1799, 0.4866, 0.1102], ["Mg", "8b", 0.2057, 0.2906, 0.5149], ["Sn", "4a", 0, 0.411, 0.3771], ["Sn", "8b", 0.1566, 0.1123, 0.3384], ["Bi", "4a", 0, 0.203, 0.7957]], "relaxed_in": "r²SCAN", "starting_structure": "a calculated one from the Alexandria database"}, "values": {"mean_charges_e": {"Mg": 1.47, "Sn": -2.3, "Bi": -1.92}, "charges_of_unlike_sites_e": {"Mg1": 1.47, "Mg2": 1.43, "Mg3": 1.49, "Mg4": 1.48, "Sn1": -2.85, "Sn2": -2.03}, "mean_basin_volumes_Å3": {"Mg": 8.7, "Sn": 53.1, "Bi": 56.3}}, "ground_state": {"method": "r²SCAN", "program": "our DFT code", "energy_above_hull_meV_per_atom": 120, "magnetic_order": "none"}, "run_times": {"this_property": ["Our DFT code, r²SCAN single point with Bader charges (20 atoms, 192 k-points): 49 s on 16 vCPUs (Intel Xeon)."]}}